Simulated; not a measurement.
{"series": "Ions by the loss of O from MoO(NH2)ₙ, in the gas", "what_changes": "the number of NH2 ligands, n", "about": "These values are gathered from the members' own records, and the series may have further members that aren't given here. A pair of members is compared in the methods that have both. The methods disagree on it if two put it in opposite orders, each by more than any stated margin, and it's otherwise too close to tell if one is within that margin. Signs are counted likewise. A percentage is null where the mean size is within the margin. Agreement between methods doesn't show that they're right.", "quantities": [{"quantity": "the threshold at 0 K of dissociative attachment, with the electron on what is lost, in eV", "methods_and_checks": ["A threshold is the least energy that an electron has to bring for the parts at rest, with no barrier or resonance calculated, and a negative one means that the step gives out energy. Single points in PySCF, in a triple-zeta basis with diffuse functions (quadruple zeta for CCSD(T)), on ωB97X-D3(BJ) structures, with a shared spin–orbit shift and, unless the value is vertical, zero-point energy. A member may never have been made. Each ion has the lowest form that any start reached. Other isomers weren't searched for, and may lie lower. Thresholds of attachment aren't checked against measurements."], "members": [{"member": "e⁻ + MoO → Mo + O⁻", "ωB97M-V": 3.7, "PBE0-D3(BJ)": 3.68, "r²SCAN-D4": 3.85, "B2GP-PLYP-D3(BJ)": 4.08, "CCSD(T)": 3.94}, {"member": "e⁻ + MoO(NH2) → Mo(NH2) + O⁻", "note": "Mo(NH2) keeps 1 imaginary mode, of up to 197i cm⁻¹, which pushing the atoms that way didn't remove.", "ωB97M-V": 4.95, "PBE0-D3(BJ)": 4.95, "r²SCAN-D4": 5.14, "B2GP-PLYP-D3(BJ)": 5.38, "CCSD(T)": 5.29}, {"member": "e⁻ + MoO(NH2)2 → Mo(NH2)2 + O⁻", "note": "The methods disagree on the spin of MoO(NH2)2: the triplet is lower in PBE0-D3(BJ) and r²SCAN-D4, by up to 0.11 eV. The relaxed MoO(NH2)2 is taken as the singlet in every method. CCSD(T) is unsure, since its triples move it by 0.69 eV for this value.", "ωB97M-V": 5.06, "PBE0-D3(BJ)": 4.85, "r²SCAN-D4": 5.08, "B2GP-PLYP-D3(BJ)": 5.44, "CCSD(T)": 5.34}], "agreement": {"margin": 0.05, "all methods": {"on_each_member's_sign": {"agree": 3, "disagree": 0}, "on_each_pair's_order": {"agree": 2, "disagree": 1}}, "PBE0-D3(BJ) against ωB97M-V": {"on_each_member's_sign": {"agree": 3, "disagree": 0}, "on_each_pair's_order": {"agree": 2, "disagree": 1}, "mean_difference": -0.0767, "mean_absolute_difference_as_percent_of_the_mean_size": 1.7, "mean_absolute_difference_in_changes_between_members_as_percent_of_their_mean_size": 15.4}, "r²SCAN-D4 against ωB97M-V": {"on_each_member's_sign": {"agree": 3, "disagree": 0}, "on_each_pair's_order": {"agree": 2, "disagree": 1}, "mean_difference": 0.12, "mean_absolute_difference_as_percent_of_the_mean_size": 2.6, "mean_absolute_difference_in_changes_between_members_as_percent_of_their_mean_size": 12.5}, "B2GP-PLYP-D3(BJ) against ωB97M-V": {"on_each_member's_sign": {"agree": 3, "disagree": 0}, "on_each_pair's_order": {"agree": 3, "disagree": 0}, "mean_difference": 0.397, "mean_absolute_difference_as_percent_of_the_mean_size": 8.7, "mean_absolute_difference_in_changes_between_members_as_percent_of_their_mean_size": 3.7}, "CCSD(T) against ωB97M-V": {"on_each_member's_sign": {"agree": 3, "disagree": 0}, "on_each_pair's_order": {"agree": 2, "disagree": 0, "too_close_to_tell": 1}, "mean_difference": 0.287, "mean_absolute_difference_as_percent_of_the_mean_size": 6.3, "mean_absolute_difference_in_changes_between_members_as_percent_of_their_mean_size": 7.4}}}, {"quantity": "the threshold at 0 K of dissociative ionisation, in eV", "methods_and_checks": ["A threshold is the least energy that an electron has to bring for the parts at rest, with no barrier or resonance calculated, and a negative one means that the step gives out energy. Single points in PySCF, in a triple-zeta basis with diffuse functions (quadruple zeta for CCSD(T)), on ωB97X-D3(BJ) structures, with a shared spin–orbit shift and, unless the value is vertical, zero-point energy. A member may never have been made. Each ion has the lowest form that any start reached. Other isomers weren't searched for, and may lie lower. The check that follows covers only the members that are marked as within it. On 16 measured thresholds of dissociative ionisation (of halomethanes, three hydrides and three carbonyls), ωB97M-V is off by a mean of 0.25 eV (2.1%), which passes the limit of 3% that was set beforehand, as do its trends."], "members": [{"member": "e⁻ + MoO → Mo⁺ + O + 2 e⁻", "note": "CCSD(T) is unsure, since its triples move it by 0.78 eV for this value.", "ωB97M-V": 12.08, "PBE0-D3(BJ)": 12.24, "r²SCAN-D4": 12.81, "B2GP-PLYP-D3(BJ)": 12.43, "CCSD(T)": 12.42}, {"member": "e⁻ + MoO(NH2) → Mo(NH2)⁺ + O + 2 e⁻", "note": "CCSD(T) is unsure, since its triples move it by 0.65 eV for this value.", "ωB97M-V": 13.17, "PBE0-D3(BJ)": 13.08, "r²SCAN-D4": 13.41, "B2GP-PLYP-D3(BJ)": 13.48, "CCSD(T)": 13.4}, {"member": "e⁻ + MoO(NH2)2 → Mo(NH2)2⁺ + O + 2 e⁻", "note": "The methods disagree on the spin of MoO(NH2)2: the triplet is lower in PBE0-D3(BJ) and r²SCAN-D4, by up to 0.11 eV. The relaxed MoO(NH2)2 is taken as the singlet in every method. CCSD(T) is unsure, since its triples move it by 0.73 eV for this value.", "ωB97M-V": 13.36, "PBE0-D3(BJ)": 13.03, "r²SCAN-D4": 13.35, "B2GP-PLYP-D3(BJ)": 13.61, "CCSD(T)": 13.63}], "agreement": {"margin": 0.05, "all methods": {"on_each_member's_sign": {"agree": 3, "disagree": 0}, "on_each_pair's_order": {"agree": 2, "disagree": 1}}, "PBE0-D3(BJ) against ωB97M-V": {"on_each_member's_sign": {"agree": 3, "disagree": 0}, "on_each_pair's_order": {"agree": 2, "disagree": 0, "too_close_to_tell": 1}, "mean_difference": -0.0867, "mean_absolute_difference_as_percent_of_the_mean_size": 1.5, "mean_absolute_difference_in_changes_between_members_as_percent_of_their_mean_size": 38.3}, "r²SCAN-D4 against ωB97M-V": {"on_each_member's_sign": {"agree": 3, "disagree": 0}, "on_each_pair's_order": {"agree": 2, "disagree": 1}, "mean_difference": 0.32, "mean_absolute_difference_as_percent_of_the_mean_size": 2.5, "mean_absolute_difference_in_changes_between_members_as_percent_of_their_mean_size": 57.8}, "B2GP-PLYP-D3(BJ) against ωB97M-V": {"on_each_member's_sign": {"agree": 3, "disagree": 0}, "on_each_pair's_order": {"agree": 3, "disagree": 0}, "mean_difference": 0.303, "mean_absolute_difference_as_percent_of_the_mean_size": 2.4, "mean_absolute_difference_in_changes_between_members_as_percent_of_their_mean_size": 7.8}, "CCSD(T) against ωB97M-V": {"on_each_member's_sign": {"agree": 3, "disagree": 0}, "on_each_pair's_order": {"agree": 3, "disagree": 0}, "mean_difference": 0.28, "mean_absolute_difference_as_percent_of_the_mean_size": 2.2, "mean_absolute_difference_in_changes_between_members_as_percent_of_their_mean_size": 8.6}}}, {"quantity": "the threshold at 0 K of dissociative attachment, with the electron on what remains, in eV", "methods_and_checks": ["A threshold is the least energy that an electron has to bring for the parts at rest, with no barrier or resonance calculated, and a negative one means that the step gives out energy. Single points in PySCF, in a triple-zeta basis with diffuse functions (quadruple zeta for CCSD(T)), on ωB97X-D3(BJ) structures, with a shared spin–orbit shift and, unless the value is vertical, zero-point energy. A member may never have been made. Each ion has the lowest form that any start reached. Other isomers weren't searched for, and may lie lower. Thresholds of attachment aren't checked against measurements."], "members": [{"member": "e⁻ + MoO → Mo⁻ + O", "ωB97M-V": 4.55, "PBE0-D3(BJ)": 4.7, "r²SCAN-D4": 5.01, "B2GP-PLYP-D3(BJ)": 4.89, "CCSD(T)": 4.63}, {"member": "e⁻ + MoO(NH2) → Mo(NH2)⁻ + O", "ωB97M-V": 5.81, "PBE0-D3(BJ)": 5.92, "r²SCAN-D4": 6.23, "B2GP-PLYP-D3(BJ)": 6.24, "CCSD(T)": 6.0}, {"member": "e⁻ + MoO(NH2)2 → Mo(NH2)2⁻ + O", "note": "The methods disagree on the spin of MoO(NH2)2: the triplet is lower in PBE0-D3(BJ) and r²SCAN-D4, by up to 0.11 eV. The relaxed MoO(NH2)2 is taken as the singlet in every method. CCSD(T) is unsure, since its triples move it by 0.67 eV for this value. Its own record has more doubts.", "ωB97M-V": 5.98, "PBE0-D3(BJ)": 5.92, "r²SCAN-D4": 6.31, "B2GP-PLYP-D3(BJ)": 6.4, "CCSD(T)": 6.15}], "agreement": {"margin": 0.05, "all methods": {"on_each_member's_sign": {"agree": 3, "disagree": 0}, "on_each_pair's_order": {"agree": 2, "disagree": 0, "too_close_to_tell": 1}}, "PBE0-D3(BJ) against ωB97M-V": {"on_each_member's_sign": {"agree": 3, "disagree": 0}, "on_each_pair's_order": {"agree": 2, "disagree": 0, "too_close_to_tell": 1}, "mean_difference": 0.0667, "mean_absolute_difference_as_percent_of_the_mean_size": 2.0, "mean_absolute_difference_in_changes_between_members_as_percent_of_their_mean_size": 14.7}, "r²SCAN-D4 against ωB97M-V": {"on_each_member's_sign": {"agree": 3, "disagree": 0}, "on_each_pair's_order": {"agree": 3, "disagree": 0}, "mean_difference": 0.403, "mean_absolute_difference_as_percent_of_the_mean_size": 7.4, "mean_absolute_difference_in_changes_between_members_as_percent_of_their_mean_size": 9.1}, "B2GP-PLYP-D3(BJ) against ωB97M-V": {"on_each_member's_sign": {"agree": 3, "disagree": 0}, "on_each_pair's_order": {"agree": 3, "disagree": 0}, "mean_difference": 0.397, "mean_absolute_difference_as_percent_of_the_mean_size": 7.3, "mean_absolute_difference_in_changes_between_members_as_percent_of_their_mean_size": 6.3}, "CCSD(T) against ωB97M-V": {"on_each_member's_sign": {"agree": 3, "disagree": 0}, "on_each_pair's_order": {"agree": 3, "disagree": 0}, "mean_difference": 0.147, "mean_absolute_difference_as_percent_of_the_mean_size": 2.7, "mean_absolute_difference_in_changes_between_members_as_percent_of_their_mean_size": 7.7}}}]}